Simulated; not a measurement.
{"formula": "PtTe", "space_group": "R-3m", "property": "the elastic constants, and the bulk, shear and Young's moduli, in a hybrid", "method": {"name": "small strains in a hybrid, starting from the crystal as relaxed in PBE0", "program": "dft", "run_in": "PBE0", "as_run": ["The DFT code strained the relaxed crystal in PBE0. Its stresses are corrected for a coarse k-mesh by runs of r²SCAN. r²SCAN has next to no gap there, so a second coarse mesh checks that correction. With unscreened exchange a metal's shear constants may be further off."], "by_quantity": ["bulk modulus: PBE0, Hill's mean"], "in_general": "The crystal is strained slightly along each independent direction, in the hybrid that relaxed it and its own magnetic order. Each cell's atoms are relaxed on a coarse k-mesh, and r²SCAN's change of stress on a fine one corrects for that, except in a magnetic or correlated insulator, or where a strain nearly closes r²SCAN's gap. The moduli are Hill's means at 0 K. The DFT code relaxes the crystal and each strained cell's atoms, and gives the stresses. Our own scripts combine them and fit the constants.", "caveats": ["Those differ slightly, which adds to the error of any difference between the runs, and can by itself fail a check."]}, "caution": "Some of these results are doubtful; see the notes after them.", "values": {"bulk_modulus_in_GPa": 62, "shear_modulus_in_GPa": 29, "Young's_modulus_in_GPa": 74}, "structure": {"cell": {"a": 3.986, "c": 20.123}, "sites": [["Pt", "6c", 0, 0, 0.1306], ["Te", "6c", 0, 0, 0.4042]], "relaxed_in": "PBE0", "starting_structure": "a measured one from the Crystallography Open Database"}, "notes_on_the_results": {"notes": ["The DFT code strained the relaxed crystal in PBE0. Its stresses are corrected for a coarse k-mesh by runs of r²SCAN. r²SCAN has next to no gap there, so a second coarse mesh checks that correction. With unscreened exchange a metal's shear constants may be further off.", "Elastic constants in GPa (atoms relaxed under strains of about 2%, x along a and y in the plane of a and b): C₁₁ = 142, C₁₂ = 71.3, C₁₃ = 36.5, C₃₃ = 60.1, C₄₄ = 27.8, C₁₄ = 12.6.", "A polycrystal, by Hill's mean: bulk modulus 62.2 GPa, shear modulus 28.6 GPa, Young's modulus 74.4 GPa, Poisson's ratio 0.30.", "With 400 k-points on the coarse mesh in place of 256, the bulk and shear moduli are 62.4 and 27.5 GPa, and single strains' stiffnesses move by up to 7%.", "Held at PBE0's lattice and not its own, and with its atoms relaxed, r²SCAN gives a bulk modulus of 68.2 GPa and a shear modulus of 28.2 GPa."], "on_the_method": {"caveats": ["With 400 k-points on the coarse mesh in place of 256, the bulk and shear moduli are 62.4 and 27.5 GPa, and single strains' stiffnesses move by up to 7%."]}}, "run_times": {"this_calculation": ["r²SCAN relaxation in a fixed cell for the elastic constants, 5 runs (4 atoms, 19×19×19 k-mesh): from 1.8 min (4 steps) to 7.9 min (6 steps) on 16 vCPUs, summing to 16 min.", "PBE0 relaxation in a fixed cell for the elastic constants, 4 runs (4 atoms, 256 k-points): from 2.2 min (4 steps) to 3.8 min (5 steps) on 16 vCPUs (AMD EPYC), summing to 12 min.", "r²SCAN single point for the elastic constants, 8 runs (4 atoms): from 11 s (256 k-points) to 16 s (400 k-points) on 4 vCPUs (AMD EPYC), summing to 1.8 min.", "r²SCAN single point for the elastic constants, 4 runs (4 atoms, 19×19×19 k-mesh): 19 to 29 s each on 16 vCPUs (AMD EPYC), summing to 95 s.", "PBE0 single point for the elastic constants, 4 runs (4 atoms, 400 k-points): 72 s to 3.5 min each on 16 vCPUs, summing to 7.8 min.", "Together these used 10 vCPU-hours."]}}